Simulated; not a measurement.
{"defect": "a dangling bond on Ge, backed by three Si", "passivant": "F", "place": "0.6 Å into the Si₀.₇₅Ge₀.₂₅ from interface 2, relaxed Si₀.₇₅Ge₀.₂₅(001) under SiO₂", "stack": "SiO₂ on relaxed Si₀.₇₅Ge₀.₂₅(001)", "series": ["one dangling bond's passivants (at H112, a dangling bond on Ge, backed by three Si) in a stack of SiO₂ on relaxed Si₀.₇₅Ge₀.₂₅(001), by the passivant", "F on the dangling bonds in a stack of SiO₂ on relaxed Si₀.₇₅Ge₀.₂₅(001)", "F, at the dangling bond that H112 leaves in a stack of SiO₂ on relaxed Si₀.₇₅Ge₀.₂₅(001), and in stacks of the same bonding, by the channel's share of Ge"], "model": "The clean cell has 212 atoms and is 11.0 × 11.0 Å in the plane. It repeats 18 Å of Si₀.₇₅Ge₀.₂₅ and 12 Å of amorphous SiO₂, with no vacuum. In the plane the Si₀.₇₅Ge₀.₂₅ has r²SCAN's lattice constant (a = 5.495 Å). The alloy is ordered, but its atoms that bond to the film's anions are all Si, and those that bear H are Ge. Its band edges are those of a 16-atom cell of another order, which in r²SCAN lay within 0.06 eV (about 10% of the gap) of the mean of six random 64-atom ones. The film is one small, fully bonded network of about 2.3 g/cm³, which stands in for the glass. The channel's atoms with one, two and three bonds to O number 5, 2 and 1 at interface 1, and 4, 3 and 2 at interface 2. The cell has the bonds of a model of SiO₂ on relaxed Si₀.₅Ge₀.₅(001). That is one of 48 networks that were annealed by switching bonds under a model of springs, with four H atoms on chosen sorts of site. The learned potential PET-MAD relaxed the lowest, and r²SCAN chose among eight for a low energy, a clean gap, a small field in the channel and a usual density. The cell was aged until 47 anneals and pushes with PET-MAD proposed nothing that r²SCAN put 0.01 eV lower. r²SCAN then relaxed its atoms and its period. A real interface has many local structures, and this is only one. The alloy's order has two planes of pure Si and two of half Ge in turn, which a trend with depth will follow.", "method": "Plane-wave PAW DFT in our DFT code, with waves that fade out about a cutoff of 510 eV and end at 561, the one k-point (¼, ¼, ¼) and 0.01 eV of Gaussian smearing. The meta-GGA r²SCAN and the screened hybrid HSE06 each relaxed all the atoms, at a fixed lattice. The learned potential PET-MAD, which knows no charge, relaxed 10 starts of the bare defect and 40 with the passivant, and proposed their forms. Rough neutral single points, and then the relaxed states' orbitals, suggested which charges could be stable with the Fermi level between about -1.6 and 2.6 eV on HSE06's scale below. No charge past ±4 was tried, nor past ±2 in a cell that differs from the clean one only by an O atom or an added H. r²SCAN relaxed the likeliest forms, and any that were built by rule, with the charge +1, 0 or −1 when bare and 0 with the passivant. In each charge that the passivated one held, it also relaxed any new form among the lowest two that another learned potential found from those forms and 32 or more distortions. For the passivated defect that search had two rounds, whose starts and forms are counted together, repeats included. The second had more and other distortions, and handed up to twice as many forms to r²SCAN. HSE06 relaxed the lowest of them, and further starts. Each charge's lowest state was then solved again with a free spin and a search for lower electronic states. A charge counts only if it stays at the defect, and its periodic images are removed by this study's own solution of Komsa and Pasquarello's model for layered dielectrics. The single points are only of the charges that HSE06 holds. So small a cell can't show a shallow level. A layer's band edges are calculated apart, in the same functional on a k-mesh, and lined up by the potential at its inner atoms. They are the bulk material's, and lack a thin layer's confinement, though a monolayer's are those of the lone sheet. A crystal's have r²SCAN's shift from spin–orbit coupling, which nothing else has, and a glass's lie in the tails of its bands. No energy has vibrations or temperature.", "known_errors": "Against 10 measured activation energies of H₂'s reaction with dangling bonds and of the H's loss, with zero-point terms, HSE06 was 0.35 eV off on average (16% of their size). That missed our marks, but beat predicting no change between like cases. The others' mean misses were: HISS 0.36 eV (17%), r²SCAN 0.39 eV (18%). At the Si and Ge of a channel, its barriers counted from H₂ in the gas were on average 0.33 eV too low (21%), and its energies to free an H atom 0.48 eV too high (18%). Some of the measured barriers count from H₂ dissolved in the oxide, which could move that first error by 0.1 eV (6%) either way. Those are all in Si, SiGe, SiC or SiO₂, and no other material's, passivant's or step's energy was checked. r²SCAN's anharmonic X–H stretches were on average 2.6% from 12 measured ones, some of them on free surfaces. That failed our check, as it did no better between like cases than predicting no change. Against 10 measured levels of dangling bonds at Si and SiC under SiO₂, HSE06 was 0.58 eV off on average (28% of the gap). That failed our check, as it did no better between like cases than predicting no change. On Si its +1/0 levels were on average 0.31 eV too low (28%), and its 0/−1 levels 0.13 eV too high (12%). On SiC those of a C adatom over a second-layer C, which may not be the measured centre, were 2.01 eV too high (62%). Against 46 measured levels of main-group defects in bulk crystals, placed in the middle of such stacks' channels, HSE06 gave a value for 43, and was 0.13 eV off on average (7% of the gap). That missed our marks, but beat predicting no change between like cases. Against 24 measured levels of transition metals placed likewise, HSE06 was 0.18 eV off on average (13% of the gap). That passed our check. Against 9 measured levels in insulators, which are less surely assigned, HSE06 gave a value for 7, and was 0.54 eV off on average (8% of the insulator's calculated gap), mostly too low. That missed our marks, but beat predicting no change between like cases. Against 36 measured valence offsets at insulators, HSE06 was 0.73 eV off on average (36% of their size), mostly too low. That missed our marks, but beat predicting no change between like cases. HSE06's isotropic hyperfine couplings were a median of 22% from 9 measured ones. That missed our marks, but beat predicting no change between like cases. A 4×4 k-mesh moved r²SCAN's formation energies of seven defects by up to 0.03 eV (about 1%) in a stack on Si that is 12 Å wide, and a Si vacancy's by 0.18 eV (about 5%) in one of 11 Å. The search for forms had one round unless the method says two, and it can miss a lower one, above all in a glass. After one round, a harder search put some charge over 0.1 eV lower in r²SCAN in 18 of 70 random defects, by 0.55 eV on average (19% of those formation energies) and up to 1.3. After two, a third round did so in 8 of 50 others, by 0.47 eV on average (23% of those formation energies) and up to 1.0. A state with fewer than two unpaired electrons had our DFT code's light search for lower electronic states, and its standard one lowered none of 180 such states. In 139 defects, VASP's r²SCAN levels on the same structures differed by 0.02 eV on average (0.8% of the first layer's HSE06 gap). In 73 cases drawn at random, a wider search from another seed found a passivated form over 0.1 eV lower in r²SCAN for 21, by up to 3.44 eV (74% of its binding energy). In 69 cases, VASP's r²SCAN binding energy on the same structures differed by 0.03 eV on average (0.5%).", "notes": ["The stack was built round an H atom at this site, so a larger passivant may have less room than one that was there as the insulator grew.", "In each charge the search preferred forms in which the passivant stays as a cap on that atom. One with other bonds can be lower.", "The lone interstitial: In HSE06's charge +1 it brings the new bonds Si49–F213 and Si58–F213. In HSE06's charge −1 it brings the new bond Si58–F213.", "Bare: At a level outside the gap of Si₀.₇₅Ge₀.₂₅, one of the two charges would in time give its carrier to those bands. It stays at the defect here, since this thin cell's gap is wider or its own atoms hold it.", "With the passivant: No other charge was run, as no form had an orbital at the defect that could take one in that range. This cell can't show a shallow level.", "With the passivant: The defect may have further levels in its own layer's wider gap, since a charge whose orbital lies in the bands of Si₀.₇₅Ge₀.₂₅ can't be kept on it here.", "The interstitial F that some binding energies count from isn't at the named place in every charge. In HSE06 its charge −1 lies 8.9 Å into the Si₀.₇₅Ge₀.₂₅."], "conventions": "Edges, levels and orbitals count from each functional's own valence edge of Si₀.₇₅Ge₀.₂₅, where that layer comes nearest to the bare defect, though a lone interstitial inside that layer counts from the edge at its own place. A built-in field makes that edge vary with depth, which moves any energy that changes the charge. A binding energy is what it takes to remove the passivant, and a reaction energy is negative where passivation gives energy off. An energy at an edge or at mid-gap has the Fermi level there in Si₀.₇₅Ge₀.₂₅, and each defect in its lowest held charge. Atoms keep their numbers in the clean stack, added ones follow those, and z runs across the layers. Each near atom is at its periodic image nearest the defect, so a bond may cross the cell's edge. An IAO charge is an atom's charge in our DFT code's intrinsic atomic orbitals.", "band_edges_eV": {"HSE06": {"Si₀.₇₅Ge₀.₂₅": {"valence": 0.0, "conduction": 1.01}, "amorphous SiO₂": {"valence": -4.04, "conduction": 3.44}}, "HISS": {"Si₀.₇₅Ge₀.₂₅": {"valence": 0.0, "conduction": 1.27}, "amorphous SiO₂": {"valence": -4.54, "conduction": 4.0}}, "TASK": {"Si₀.₇₅Ge₀.₂₅": {"valence": 0.0, "conduction": 0.94}, "amorphous SiO₂": {"valence": -3.8, "conduction": 4.7}}, "r²SCAN": {"Si₀.₇₅Ge₀.₂₅": {"valence": 0.0, "conduction": 0.67}, "amorphous SiO₂": {"valence": -3.42, "conduction": 2.95}}, "G₀W₀ from HSE06, in the bulk crystal, on HSE06's scale, with no like correction to the defect's levels": {"known_error": "G₀W₀'s edges aren't shown to be better than the hybrids'. It has no vertex terms or vibrations, its gap of Si is 1.41 eV, or 26% over the 1.12 measured at room temperature, and a start from r²SCAN made seven crystals' gaps 6 to 15% narrower.", "Si₀.₇₅Ge₀.₂₅": {"valence": -0.55, "conduction": 0.72}}}, "binding_energy_eV": {"against a free F atom": {"with both in charge 0": {"HSE06": 4.52, "HISS": 4.6, "r²SCAN": 4.67}, "at the valence edge": {"HSE06": 4.52, "HISS": 4.6, "r²SCAN": 4.67}, "at mid-gap": {"HSE06": 4.52, "HISS": 4.6, "r²SCAN": 4.67}, "at the conduction edge": {"HSE06": 4.22, "HISS": 4.36, "r²SCAN": 4.46}}, "against interstitial F, as found at one place 7.1 Å into the Si₀.₇₅Ge₀.₂₅": {"at the valence edge, where HSE06 gives that the charge +1": {"HSE06": 1.41, "r²SCAN": 1.56}, "at mid-gap, where HSE06 gives that the charge +1": {"HSE06": 1.92, "r²SCAN": 1.89}, "at the conduction edge, where HSE06 gives that the charge −1": {"HSE06": 1.38, "r²SCAN": 1.5}}}, "reaction_energy_at_mid-gap_eV": {"exchanging atoms with F₂ molecules": {"HSE06": -3.75, "HISS": -3.95, "r²SCAN": -3.81}, "from HF, giving off 1/2 H₂": {"HSE06": -0.84, "HISS": -0.91, "r²SCAN": -0.99}}, "effect on the gap of Si₀.₇₅Ge₀.₂₅": {"bare, it has a deep level in the gap; with the passivant, it is neutral across the gap": ["HSE06", "HISS", "r²SCAN"]}, "lowest_held_charges_as_the_Fermi_level_rises_through_that_gap": {"bare": {"HSE06": ["0", "−1"], "HISS": ["0", "−1"], "TASK": ["0", "−1"], "r²SCAN": ["0", "−1"]}, "passivated": {"HSE06": ["0"], "HISS": ["0"], "r²SCAN": ["0"]}}, "charge_transition_levels_eV": {"bare": {"+1/0": {"HSE06": -0.23, "HISS": -0.14, "TASK": -0.56, "r²SCAN": -0.43}, "0/−1": {"HSE06": 0.7, "HISS": 1.03, "TASK": 0.53, "r²SCAN": 0.46}}, "passivated": "No deep level was found."}, "agreement_of_the_functionals": {"spread_of_the_binding_energy_at_mid-gap": "0.15 eV, or 3% of HSE06's binding energy", "all_give_the_reaction_with_the_elements_one_sign": true, "all_give_one_effect_on_the_gap": true}, "bare_at_mid-gap_in_HSE06": [{"charge": "0", "net_spin_moment_mu_B": 1, "atoms": [{"atom": "Ge5", "bonds_angstrom": {"Si14": 2.402, "Si13": 2.405, "Si4": 2.441}, "bond_angles_degrees": [103.5, 111.1, 112.6], "iao_charge": -0.12, "iao_charge_in_the_clean_stack": -0.07}], "largest_move_of_a_host_atom_angstrom": {"within 5 Å": 0.07, "beyond": 0.06}, "hirshfeld_spins": {"Ge5": 0.59}, "hyperfine_couplings_MHz": [{"atom": "Ge5", "isotope": "Ge-73", "isotropic": -156.3, "principal_values": [-214.9, -127.8, -126.3]}, {"atom": "Si4", "isotope": "Si-29", "isotropic": -41.1, "principal_values": [-50.8, -36.8, -35.7]}, {"atom": "Si18", "isotope": "Si-29", "isotropic": -32.0, "principal_values": [-39.4, -29.2, -27.3]}, {"atom": "Si23", "isotope": "Si-29", "isotropic": -27.6, "principal_values": [-35.9, -24.1, -22.7]}], "localised_orbitals": [{"eV": -0.47, "spin": "up", "filling": 1.0, "share_on_the_near_atoms": 0.46, "largest_shares": {"Ge5": 0.24}}, {"eV": 1.09, "spin": "down", "filling": 0.0, "share_on_the_near_atoms": 0.73, "largest_shares": {"Ge5": 0.39}}], "included_correction_for_periodic_images_eV": 0.0}], "passivated_in_HSE06": [{"charge": "0", "net_spin_moment_mu_B": 0, "atoms": [{"atom": "F213", "bonds_angstrom": {"Ge5": 1.751}, "iao_charge": -0.53}, {"atom": "Ge5", "bonds_angstrom": {"F213": 1.751, "Si14": 2.418, "Si4": 2.432, "Si13": 2.44}, "bond_angles_degrees": [99.3, 102.7, 109.0, 113.2, 114.0, 119.3], "iao_charge": 0.43, "iao_charge_in_the_clean_stack": -0.07}], "new_bonds_angstrom": {"Ge5–F213": 1.75}, "largest_move_of_a_host_atom_angstrom": {"within 5 Å": 0.07, "beyond": 0.04}, "included_correction_for_periodic_images_eV": 0.0, "near_atoms_angstrom": {"F213": [0.39, 0.2, -0.76], "Ge5": [-0.39, -0.2, 0.76], "Si4": [-2.03, -1.8, -0.05], "Si14": [1.26, -1.15, 2.26], "O157": [1.47, 2.51, -0.05], "Si13": [-1.36, 1.59, 2.1], "O191": [-2.03, -1.92, -1.68], "O161": [-0.37, 2.76, -1.99], "O207": [2.19, -2.69, -0.39], "O111": [-1.71, -3.24, 0.62], "Si8": [2.9, -2.16, 0.98], "Si126": [0.88, 3.44, -1.25], "O110": [-3.48, -1.41, 0.58], "Si6": [2.52, 3.04, 1.1], "O144": [3.95, -0.99, 0.51], "Si138": [-1.94, 3.12, -2.12], "Si23": [-0.03, -2.67, 3.46], "Si18": [-2.81, 0.27, 3.43], "O175": [3.65, 1.59, -2.18]}}], "run_times": ["r²SCAN relaxation in our DFT code, 6 runs (211 to 212 atoms): 55 to 227 s each on 16 vCPUs (AMD EPYC, Intel Xeon).", "search of the defect's forms with the learned potential PET-MAD, 5 runs (211 to 213 atoms): 118 to 322 s each on 16 vCPUs (AMD EPYC, Intel Xeon).", "r²SCAN single point with a search for lower states in our DFT code, 4 runs (211 to 212 atoms): 92 to 359 s each on 16 vCPUs (AMD EPYC, Intel Xeon).", "r²SCAN rough single points on the proposed forms in our DFT code, 11 runs (211 to 213 atoms): 33 to 152 s each on 16 vCPUs (AMD EPYC, Intel Xeon).", "HSE06 relaxation in our DFT code, 4 runs (211 to 212 atoms): 258 to 850 s each on 16 vCPUs (AMD EPYC, Intel Xeon).", "HSE06 single point with a search for lower states in our DFT code (212 atoms): 30 s on one H200.", "HSE06 single point with a search for lower states in our DFT code, 3 runs (211 atoms): 491 to 1,255 s each on 32 vCPUs (AMD EPYC, Intel Xeon).", "HISS single point with a search for lower states in our DFT code, 4 runs (211 to 212 atoms): 44 to 51 s each on one H100.", "HISS single point with a search for lower states in our DFT code (212 atoms): 56 s on one H200.", "TASK single point with a search for lower states in our DFT code, 3 runs (211 atoms): 12 to 16 s each on one H100.", "TASK single point with a search for lower states in our DFT code (212 atoms): 88 s on 16 vCPUs (AMD EPYC).", "r²SCAN relaxation in our DFT code, 24 runs (212 to 213 atoms): 10 to 24 s each on one H100.", "relaxations with a learned potential, and not DFT, 8 runs (212 to 213 atoms): 3 to 20 s each on one shared H100.", "r²SCAN single point with a search for lower states in our DFT code, 4 runs (212 to 213 atoms): 12 to 15 s each on one H100.", "HSE06 relaxation in our DFT code, 5 runs (212 to 213 atoms): 14 to 26 s each on one H100.", "HSE06 single point with a search for lower states in our DFT code, 4 runs (212 to 213 atoms): 30 to 42 s each on one H100."]}